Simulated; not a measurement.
{"fragment": "SiH3CH3", "formula": "SiCH6", "covered_by": "iPr-dad*, 1 in the cell, or 0.7 a nm²", "abbreviations": {"iPr-dad": "1,4-diisopropyl-1,4-diazabutadiene, C8H16N2"}, "face": "CoSi₂(111)", "about": "Part of a network of reactions for the thermal atomic layer deposition of CoSi2 on itself. The slab was cut from the crystal at rev-vdW-DF2's lattice (a = 5.349 Å), and is 10.7 Å thick, with its lowest 50% of atoms held and Si outermost. In rev-vdW-DF2 it had the lowest surface energy of 18 endings of 9 low-index faces that aren't polar, each in its smallest cell, at chemical potentials midway between those of the film's equilibria with its two neighbouring solids. In rev-vdW-DF2's tests of this slab with Cl, CO and an adatom, a finer k-mesh than the energies' moved an energy of adsorption by up to 0.02 eV (1.6%), a wider cell (where the site was the same) by 0.01 eV (1.2%), and more held layers by 0.09 eV (7.5%), where the percentages are of those energies' mean size.", "method": "Plane-wave PAW DFT in our DFT code. rev-vdW-DF2 made the structures and vibrations, from starts that learned potentials proposed, and r²SCAN+rVV10, optB88-vdW and RPBE are single points on those structures. optB88-vdW is close kin to rev-vdW-DF2, so their agreement shows little. RPBE has no dispersion, so it binds large fragments too weakly, to the slab and to each other. A star marks what is adsorbed. Energies are electronic, with no zero-point energy unless they say so. PET-MAD ran with D3 dispersion. The slab is Co48Si96, with its lowest 72 atoms held, in a cell of 1.49 nm² by 30 Å, with a dipole correction. Its k-mesh is 2×2 shifted for structures and 3×3 shifted for energies, which are extrapolated from a Gaussian smearing of 0.2 eV. Each energy had a search for lower electronic states. rev-vdW-DF2's also tested for a magnet, and the other methods have spin only where it found one. In a bond or a structure the slab's atoms are marked (s) and the layer's (l), and z is from the slab's highest atom under the layer alone. Atoms count as bonded within 1.22 times the sum of their covalent radii plus 0.1 Å, and hollows of different stacking aren't told apart. Wavenumbers are with the slab held still, so by the reduced mass the stretch of a bond to one of its atoms is too low, by up to about half where that atom is much the lighter. The layer is held still too, so the stretch of a heavy atom's bond to one of its light atoms can be several times too low. The layer's copies are spectators, and whatever the equation names is added to them. Every structure has that same count, which stay whole on the slab but are arranged anew, and its energy is taken against the layer alone, as its own search arranged it, which needn't be the lowest way. What is added can squeeze the spectators into the rest of a small cell, which can cost more than on a wide face at this coverage. Only a metal atom that is added, bare or in a complex, may bond to spectators, and not if one of its ligands is their like. Any other bond to one counts as another species, and so as another step. Whether such a layer would form, or last at a process's temperature, isn't tested here.", "the_layer_alone_in_rev-vdW-DF2": {"copies_by_their_bonds": {"N to 1 Co and 1 Si (×2)": 1}}, "known_errors": ["Against 9 binding energies of H, O and small molecules on Ru, Rh and Ir, derived from measurements, the mean absolute error was 0.33 eV (29% of the mean size) in rev-vdW-DF2, 0.49 (43%) in r²SCAN+rVV10, 0.33 (29%) in optB88-vdW and 0.29 (25%) in RPBE. In rev-vdW-DF2, all of them were too strong. RPBE's error is mostly that of NH₃ and two alkanes, which it binds too weakly or not at all. In rev-vdW-DF2, 7 differences between them of over 0.2 eV (0.61 on average) were 25% off, and 100% had the right sign. So rev-vdW-DF2 missed our pass mark (0.2 eV and 25%, with differences under 50% off and 85% right in sign). Trends between faces are barely tested. No measured case had a halogen, a precursor or a large ligand, or was on Mo or a compound.", "That check is of clean faces. Among spectators only two values were checked, water's binding among O on Ru and CO's barrier to burning among O on Rh (with 0.44 of a layer, against the measured 0.5), and the mean absolute error was 0.18 eV (20% of the mean size) in rev-vdW-DF2, 0.33 (37%) in r²SCAN+rVV10, 0.18 (21%) in optB88-vdW and 0.27 (30%) in RPBE. These are too few for a pass.", "A lower arrangement may exist. A fragment that is no step's reactant has seldom had such a start.", "Of 161 random states and tops on covered faces, a search twice as long from another seed found one lower by over 0.1 eV for 29 (18%), by 1.12 eV at most, and only a higher one for 25. It found one for 1 of the 2 that had none.", "In 14 random cases with no spin in the narrower cells, VASP's r²SCAN+rVV10 gave the saddles' heights over their two ends within 0.008 eV of this program's on average (1.0% of their mean size), and 0.04 eV at worst."], "search": "The learned potential PET-MAD relaxed 56 starts, and then 32 changes to the lowest. The starts brought the free molecule down onto the layer or into a hole in it, or took its poses from the clean face, so a lower form may lie behind a barrier. Another learned potential relaxed the lowest again. DFT relaxed 4 of the proposed structures.", "reaction": "SiH3CH3(g) → SiH3CH3*", "its_energy_eV": {"covered": {"rev-vdW-DF2": -0.37, "r²SCAN+rVV10": -0.37, "optB88-vdW": -0.47, "RPBE": 0.16, "range": "0.63 eV, 184% of their mean size (0.10 eV without RPBE)", "signs": "differ, but only by RPBE's"}, "clean": {"rev-vdW-DF2": -0.28, "r²SCAN+rVV10": -0.28, "optB88-vdW": -0.35, "RPBE": 0.14}}, "rise_from_the_clean_face_eV": {"rev-vdW-DF2": -0.09, "r²SCAN+rVV10": -0.09, "optB88-vdW": -0.12, "RPBE": 0.02, "range": "0.14 eV, of values near zero (0.03 eV without RPBE)", "signs": "too near zero to tell"}, "in_rev-vdW-DF2": {"bonded": "it lies clear of the slab", "bonded_on_the_clean_face": "no bond to the slab", "bonds_to_the_slab_Å": "none, and the nearest contact is 3.13 Å", "own_bonds_Å": {"C1–H2": 1.1, "C1–H3": 1.1, "C1–H4": 1.1, "C1–Si5": 1.88, "Si5–H6": 1.5, "Si5–H7": 1.5, "Si5–H8": 1.5}, "bader_charge_e": -0.04, "bader_charges_e": {"C1": -0.72, "H2": 0.01, "H3": 0.01, "H4": 0.02, "Si5": 2.66, "H6": -0.67, "H7": -0.67, "H8": -0.67}, "work_function_eV": {"the_layer_alone": 4.18, "with_it": 4.24}, "wavenumbers_cm-1": "39 43 54 64 79 123 211 506 514 683 850 859 904 916 931 1238 1401 1403 2132 2143 2144 2937 3012 3017", "to_the_nearest_spectators_Å": ["H6–H(l) 2.41"], "structure_Å": "C1 0.00 0.00 3.44; H2 0.39 0.73 4.17; H3 0.45 -0.98 3.65; H4 0.32 0.32 2.44; Si5 -1.87 -0.10 3.55; H6 -2.49 1.21 3.18; H7 -2.44 -1.16 2.67; H8 -2.29 -0.41 4.96; H(l) -4.87 1.26 2.76"}, "notes": ["Some of the clean face's values are from a cell of another width."], "run_times": ["a search for a fragment's layers with the learned potential PET-MAD (274 atoms): 5,647 s on 16 vCPUs (AMD EPYC).", "anneals by molecular dynamics, and relaxations with a learned potential, and not DFT (170 atoms): 119 s on one shared H100.", "relaxations with a learned potential, and not DFT, 2 runs (170 to 178 atoms): 2 to 3 s each on one shared H100.", "rev-vdW-DF2 relaxation of a slab in our DFT code, 9 runs (170 to 178 atoms): 182 to 687 s each on 16 vCPUs (AMD EPYC, Intel Xeon).", "rev-vdW-DF2 single point on a slab in our DFT code, with a search for lower electronic states, 4 runs (170 to 178 atoms): 105 to 1,217 s each on 16 vCPUs (AMD EPYC, Intel Xeon).", "a search for a fragment's poses with the learned potential PET-MAD (152 atoms): 346 s on 16 vCPUs (Intel Xeon).", "a search for a fragment's poses among spectators with the learned potential PET-MAD (178 atoms): 758 s on 16 vCPUs (Intel Xeon).", "r²SCAN+rVV10 single point on a slab in our DFT code, with a search for lower electronic states, 2 runs (170 to 178 atoms): 255 to 313 s each on 16 vCPUs (AMD EPYC).", "optB88-vdW single point on a slab in our DFT code, with a search for lower electronic states, 2 runs (170 to 178 atoms): 132 to 367 s each on 16 vCPUs (AMD EPYC, Intel Xeon).", "RPBE single point on a slab in our DFT code, with a search for lower electronic states, 2 runs (170 to 178 atoms): 94 to 294 s each on 16 vCPUs (AMD EPYC, Intel Xeon).", "rev-vdW-DF2 force constants of an adsorbate by finite differences in our DFT code, 2 runs (178 atoms): 788 to 1,305 s each on 16 vCPUs (AMD EPYC, Intel Xeon)."]}